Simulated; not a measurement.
{"formula": "BaSrGe3", "space_group": "Cmmm", "property": "relaxed structure and formation energy", "method": {"name": "r²SCAN", "program": "dft", "known_error": "On alloys and other crystals with few anions or none in our tests, it missed measured formation enthalpies by 0.05 eV per atom and volumes by 1.5% on average. Its competing phases and elements may have used any of our builds. Put on one zero, their energies agreed within 0.13 meV per atom in nine of ten, but about one magnetic run in fifty ended in another state."}, "notes": ["A learned potential took the relaxation's first steps, and DFT finished it. No distortion of lower symmetry was looked for, except any that an order of spins or orbitals brings, so the crystal may be unstable against one.", "The hull is built from a list of measured and predicted phases of these elements, in the same method. Most of those were relaxed by a learned potential and then loosely by DFT, which in a few left the potential's cell as it was.", "The states at the Fermi level are averaged over about 0.1 eV.", "A label such as Ba1 counts that element's sites, in the structure's order.", "The formation energy is relative to bcc Ba, fcc Sr (ferromagnetic in r²SCAN, unlike the real metal; the moments lower that metal by about 8 meV per Sr atom) and diamond Ge."], "values": {"formation_energy_eV_per_atom": -0.576, "energy_above_hull_meV_per_atom": 91, "cohesive_energy_eV_per_atom": 3.67, "band_gap_eV": 0.0, "states_at_fermi_level_per_eV_per_atom": 0.23, "unenhanced_sommerfeld_coefficient_mJ_per_K2_per_mol_of_atoms": 0.53, "density_g_per_cm3": 4.74, "volume_Å3_per_atom": 31.02, "magnetic_order": "none", "dimensions_of_bonding": 3, "is_polar": false, "nearest_neighbours_Å": {"Ge–Ge": 2.52, "Sr–Ge": 3.37, "Ba–Ge": 3.39}, "neighbours": {"Ba1": "12 Ge (8 at 3.39 and 4 at 3.40 Å)", "Ba2": "8 Ge at 3.52 Å and 4 Sr at 4.40 Å", "Sr": "8 Ge (4 at 3.37 and 4 at 3.43 Å) and 4 Ba at 4.40 Å", "Ge1": "2 Ge at 2.52 Å (119° apart), 2 Ba at 3.40 Å and 4 Sr at 3.43 Å", "Ge2": "2 Ge at 2.52 and 2.54 Å (120° apart), 2 Sr at 3.37 Å and 4 Ba (2 at 3.39 and 2 at 3.52 Å)"}, "lowest_mixture_of_other_formulas": [{"formula": "BaGe2", "space_group": "Pnma", "share_of_atoms": 0.6, "formation_energy_eV_per_atom": -0.631, "structure_is_from": "the Materials Project"}, {"formula": "SrGe", "space_group": "Cmcm", "share_of_atoms": 0.4, "formation_energy_eV_per_atom": -0.721, "structure_is_from": "the Materials Project"}], "energy_above_that_mixture_meV_per_atom": 91}, "structure": {"cell": {"a": 9.097, "b": 15.071, "c": 4.525}, "sites": [["Ba", "2a", 0, 0, 0], ["Ba", "2b", 0.5, 0, 0], ["Sr", "4e", 0.25, 0.25, 0], ["Ge", "4j", 0, 0.1688, 0.5], ["Ge", "8q", 0.239, 0.0843, 0.5]], "relaxed_in": "r²SCAN", "before_relaxation": {"source": "a calculated one from the Alexandria database", "space_group": "Cmmm", "cell": {"a": 9.187, "b": 15.185, "c": 4.514}, "sites": [["Ba", "2a", 0, 0, 0], ["Ba", "2b", 0.5, 0, 0], ["Sr", "4e", 0.25, 0.25, 0], ["Ge", "4j", 0, 0.1711, 0.5], ["Ge", "8q", 0.2403, 0.0844, 0.5]]}}, "notes_on_the_results": {"notes": ["Another structure of this formula, one from Alexandria in space group Cmcm, lies 37 meV per atom below the crystal. That structure has a formation energy of −0.613 eV per atom and 28.5 Å³ per atom, and is listed with 10 atoms in its primitive cell. On its own mesh of k-points, that structure's gap is zero in r²SCAN.", "No moments survive from a start with parallel spins.", "Its electrons could fill whole bands, but these overlap the next by at least 1.69 eV."]}, "run_times": {"relaxation_and_ground_state": ["The learned potential PET-MAD, first guess at the structure, which DFT may not use (10 atoms): 21 s on 4 vCPUs (Intel Xeon).", "r²SCAN single point, 4 runs (10 atoms): from 12 s (120 k-points, light settings) to 26 s (288 k-points) on 4 vCPUs (Intel Xeon), summing to 72 s.", "r²SCAN relaxation (10 atoms, 120 k-points, 5 steps): 19 s on 16 vCPUs (Intel Xeon).", "r²SCAN single point with band energies (10 atoms, 144 k-points, bands at 136 k-points): 28 s on 16 vCPUs (Intel Xeon).", "Together these used 19 vCPU-minutes."]}}